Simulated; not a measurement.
{"formula": "Ca4Mn2O7", "space_group": "Cmce", "property": "infrared spectrum", "method": {"name": "r²SCAN+U (U = 1.7 eV on Mn), from the harmonic vibrations at Γ and the Born charges, with those charges from Berry phases, and with the electronic permittivity in HSE06", "program": "dft", "known_error": "In our tests of r²SCAN on 200 measured infrared and Raman lines of 41 crystals, half of the frequencies were within 1.6% and nine in ten within 7%, soft ones worst, but no intensity was compared with a measurement; none of those tests was on a magnet."}, "notes": ["In our tests HSE06's electronic permittivity was 5% below the measured one in MnO, and 7 to 25% below PBEsol+U's in four oxides.", "By symmetry, the optical modes are 10Ag + 8B1g + 8B2g + 10B3g, seen in Raman spectra alone; 11B1u + 11B2u + 8B3u, seen in infrared spectra alone; and 9Au, seen in neither.", "Only a few kinds of bond are examined in naming a mode's motion, so it may also stretch others.", "The lines are at their harmonic, transverse frequencies. Stability away from Γ wasn't calculated. Intensities are areas, averaged over directions and for a mole of the formula as it's written. A relative one has the largest as 100, and is null where symmetry forbids the line. Brackets give the direction of the field that is absorbed. Only the main shares of the kinetic energy are given.", "The remaining notes are on the crystal's structure and ground state.", "In our tests on oxides, the gap in r²SCAN with a U missed measured ones by 0.5 eV on average, and was about as often too wide as too narrow.", "r²SCAN+U can choose the wrong magnetic order, or give one to a crystal that really has none."], "structure": {"cell": {"a": 12.224, "b": 5.266, "c": 10.055}, "sites": [["Ca", "16g", 0.1516, 0.2128, 0.1246], ["Mn", "8f", 0, 0.2297, 0.376], ["O", "4a", 0, 0, 0], ["O", "8f", 0, 0.0853, 0.6998], ["O", "16g", 0.1604, 0.2297, 0.3809]], "relaxed_in": "r²SCAN+U (U = 1.7 eV on Mn)", "starting_structure": "a calculated one from the Materials Project"}, "values": {"infrared_active_lines": 30, "strongest_line_cm-1": 444, "its_intensity_km_per_mol": 1610, "total_intensity_km_per_mol": 10251, "highest_polar_longitudinal_frequency_cm-1": 812, "lines": [{"frequency_cm-1": 97, "symmetry": "B1u (∥ c)", "relative_intensity": 1, "raman_active": false, "kinetic_energy": "Ca 71%, O 17%"}, {"frequency_cm-1": 115, "symmetry": "B3u (∥ a)", "relative_intensity": 0, "raman_active": false, "kinetic_energy": "Ca 60%, O 40%"}, {"frequency_cm-1": 118, "symmetry": "B2g", "relative_intensity": null, "raman_active": true, "kinetic_energy": "O 51%, Ca 48%"}, {"frequency_cm-1": 121, "symmetry": "Ag", "relative_intensity": null, "raman_active": true, "kinetic_energy": "Ca 77%, Mn 20%"}, {"frequency_cm-1": 121, "symmetry": "B1g", "relative_intensity": null, "raman_active": true, "kinetic_energy": "Ca 59%, O 28%"}, {"frequency_cm-1": 123, "symmetry": "Au", "relative_intensity": null, "raman_active": false, "kinetic_energy": "O 51%, Ca 49%"}, {"frequency_cm-1": 128, "symmetry": "Au", "relative_intensity": null, "raman_active": false, "kinetic_energy": "Ca 60%, O 27%"}, {"frequency_cm-1": 134, "symmetry": "B3g", "relative_intensity": null, "raman_active": true, "kinetic_energy": "Ca 80%"}, {"frequency_cm-1": 142, "symmetry": "B1g", "relative_intensity": null, "raman_active": true, "kinetic_energy": "Ca 72%, Mn 21%"}, {"frequency_cm-1": 143, "symmetry": "B2u (∥ b)", "relative_intensity": 39, "raman_active": false, "kinetic_energy": "Ca 68%, O 24%"}, {"frequency_cm-1": 146, "symmetry": "B2u (∥ b)", "relative_intensity": 4, "raman_active": false, "kinetic_energy": "O 50%, Ca 28%, Mn 22%"}, {"frequency_cm-1": 161, "symmetry": "Au", "relative_intensity": null, "raman_active": false, "kinetic_energy": "Ca 68%, Mn 25%"}, {"frequency_cm-1": 162, "symmetry": "B1g", "relative_intensity": null, "raman_active": true, "kinetic_energy": "Ca 92%"}, {"frequency_cm-1": 167, "symmetry": "Ag", "relative_intensity": null, "raman_active": true, "kinetic_energy": "O 54%, Mn 29%, Ca 17%"}, {"frequency_cm-1": 170, "symmetry": "B2g", "relative_intensity": null, "raman_active": true, "kinetic_energy": "Ca 94%"}, {"frequency_cm-1": 174, "symmetry": "B3u (∥ a)", "relative_intensity": 1, "raman_active": false, "kinetic_energy": "Ca 60%, O 40%"}, {"frequency_cm-1": 183, "symmetry": "B1u (∥ c)", "relative_intensity": 2, "raman_active": false, "kinetic_energy": "O 72%, Mn 19%"}, {"frequency_cm-1": 184, "symmetry": "B3g", "relative_intensity": null, "raman_active": true, "kinetic_energy": "Mn 44%, O 35%, Ca 21%"}, {"frequency_cm-1": 190, "symmetry": "B2u (∥ b)", "relative_intensity": 17, "raman_active": false, "kinetic_energy": "Ca 61%, O 29%"}, {"frequency_cm-1": 195, "symmetry": "B2g", "relative_intensity": null, "raman_active": true, "kinetic_energy": "Ca 80%"}, {"frequency_cm-1": 197, "symmetry": "B1u (∥ c)", "relative_intensity": 58, "raman_active": false, "kinetic_energy": "Ca 56%, O 24%, Mn 20%"}, {"frequency_cm-1": 201, "symmetry": "Ag", "relative_intensity": null, "raman_active": true, "kinetic_energy": "Ca 58%, O 29%"}, {"frequency_cm-1": 210, "symmetry": "B3g", "relative_intensity": null, "raman_active": true, "kinetic_energy": "Ca 91%"}, {"frequency_cm-1": 227, "symmetry": "B1u (∥ c)", "relative_intensity": 0, "raman_active": false, "kinetic_energy": "O 57%, Ca 42%"}, {"frequency_cm-1": 230, "symmetry": "B3u (∥ a)", "relative_intensity": 6, "raman_active": false, "kinetic_energy": "Ca 67%, O 31%"}, {"frequency_cm-1": 236, "symmetry": "B3g", "relative_intensity": null, "raman_active": true, "kinetic_energy": "O 66%, Mn 26%"}, {"frequency_cm-1": 237, "symmetry": "B1g", "relative_intensity": null, "raman_active": true, "kinetic_energy": "O 90%"}, {"frequency_cm-1": 246, "symmetry": "Au", "relative_intensity": null, "raman_active": false, "kinetic_energy": "O 63%, Ca 37%"}, {"frequency_cm-1": 250, "symmetry": "B2u (∥ b)", "relative_intensity": 0, "raman_active": false, "kinetic_energy": "O 63%, Mn 33%"}, {"frequency_cm-1": 254, "symmetry": "Ag", "relative_intensity": null, "raman_active": true, "kinetic_energy": "O 52%, Ca 43%"}, {"frequency_cm-1": 262, "symmetry": "B2g", "relative_intensity": null, "raman_active": true, "kinetic_energy": "O 69%, Ca 30%"}, {"frequency_cm-1": 273, "symmetry": "B3u (∥ a)", "relative_intensity": 6, "raman_active": false, "kinetic_energy": "O 74%, Ca 18%"}, {"frequency_cm-1": 274, "symmetry": "B1u (∥ c)", "relative_intensity": 0, "raman_active": false, "kinetic_energy": "Ca 71%, O 26%"}, {"frequency_cm-1": 290, "symmetry": "B2g", "relative_intensity": null, "raman_active": true, "kinetic_energy": "Mn 67%, O 19%"}, {"frequency_cm-1": 292, "symmetry": "B1g", "relative_intensity": null, "raman_active": true, "kinetic_energy": "O 86%"}, {"frequency_cm-1": 293, "symmetry": "Ag", "relative_intensity": null, "raman_active": true, "kinetic_energy": "Mn 44%, O 39%, Ca 17%"}, {"frequency_cm-1": 308, "symmetry": "B2g", "relative_intensity": null, "raman_active": true, "kinetic_energy": "O 74%, Ca 24%"}, {"frequency_cm-1": 311, "symmetry": "Au", "relative_intensity": null, "raman_active": false, "kinetic_energy": "O 60%, Ca 30%"}, {"frequency_cm-1": 318, "symmetry": "B3u (∥ a)", "relative_intensity": 14, "raman_active": false, "kinetic_energy": "Ca 47%, Mn 28%, O 26%"}, {"frequency_cm-1": 319, "symmetry": "B1g", "relative_intensity": null, "raman_active": true, "kinetic_energy": "Ca 58%, Mn 31%"}, {"frequency_cm-1": 323, "symmetry": "B2u (∥ b)", "relative_intensity": 16, "raman_active": false, "kinetic_energy": "O 76%, Mn 20%"}, {"frequency_cm-1": 325, "symmetry": "B1u (∥ c)", "relative_intensity": 48, "raman_active": false, "kinetic_energy": "O 60%, Mn 39%"}, {"frequency_cm-1": 325, "symmetry": "Ag", "relative_intensity": null, "raman_active": true, "kinetic_energy": "Ca 47%, O 39%"}, {"frequency_cm-1": 327, "symmetry": "B3g", "relative_intensity": null, "raman_active": true, "kinetic_energy": "Ca 72%, Mn 15%"}, {"frequency_cm-1": 327, "symmetry": "Au", "relative_intensity": null, "raman_active": false, "kinetic_energy": "Ca 46%, Mn 27%, O 27%"}, {"frequency_cm-1": 331, "symmetry": "B3g", "relative_intensity": null, "raman_active": true, "kinetic_energy": "O 83%"}, {"frequency_cm-1": 335, "symmetry": "B2u (∥ b)", "relative_intensity": 5, "raman_active": false, "kinetic_energy": "Ca 73%"}, {"frequency_cm-1": 360, "symmetry": "B2u (∥ b)", "relative_intensity": 19, "raman_active": false, "kinetic_energy": "O 68%, Mn 26%"}, {"frequency_cm-1": 370, "symmetry": "Ag", "relative_intensity": null, "raman_active": true, "kinetic_energy": "O 61%, Ca 28%"}, {"frequency_cm-1": 372, "symmetry": "B1u (∥ c)", "relative_intensity": 0, "raman_active": false, "kinetic_energy": "O 49%, Mn 48%"}, {"frequency_cm-1": 398, "symmetry": "B1u (∥ c)", "relative_intensity": 20, "raman_active": false, "kinetic_energy": "O 86%"}, {"frequency_cm-1": 409, "symmetry": "B3g", "relative_intensity": null, "raman_active": true, "kinetic_energy": "Mn 61%, O 34%"}, {"frequency_cm-1": 413, "symmetry": "B3u (∥ a)", "relative_intensity": 71, "raman_active": false, "kinetic_energy": "O 78%, Mn 21%"}, {"frequency_cm-1": 420, "symmetry": "Ag", "relative_intensity": null, "raman_active": true, "kinetic_energy": "O 45%, Mn 45%"}, {"frequency_cm-1": 423, "symmetry": "Au", "relative_intensity": null, "raman_active": false, "kinetic_energy": "O 79%, Mn 17%"}, {"frequency_cm-1": 430, "symmetry": "B2u (∥ b)", "relative_intensity": 9, "raman_active": false, "kinetic_energy": "O 77%"}, {"frequency_cm-1": 444, "symmetry": "B3u (∥ a)", "relative_intensity": 100, "raman_active": false, "kinetic_energy": "O 83%"}, {"frequency_cm-1": 445, "symmetry": "B1g", "relative_intensity": null, "raman_active": true, "kinetic_energy": "O 73%, Mn 22%", "motion": "stretches Mn–O"}, {"frequency_cm-1": 448, "symmetry": "B2g", "relative_intensity": null, "raman_active": true, "kinetic_energy": "O 90%"}, {"frequency_cm-1": 451, "symmetry": "Au", "relative_intensity": null, "raman_active": false, "kinetic_energy": "O 93%"}, {"frequency_cm-1": 458, "symmetry": "B3g", "relative_intensity": null, "raman_active": true, "kinetic_energy": "O 83%"}, {"frequency_cm-1": 477, "symmetry": "B1u (∥ c)", "relative_intensity": 0, "raman_active": false, "kinetic_energy": "O 98%", "motion": "stretches Mn–O"}, {"frequency_cm-1": 501, "symmetry": "Au", "relative_intensity": null, "raman_active": false, "kinetic_energy": "O 92%", "motion": "stretches Mn–O"}, {"frequency_cm-1": 506, "symmetry": "B2g", "relative_intensity": null, "raman_active": true, "kinetic_energy": "O 86%", "motion": "stretches Mn–O"}, {"frequency_cm-1": 511, "symmetry": "B3u (∥ a)", "relative_intensity": 43, "raman_active": false, "kinetic_energy": "O 98%"}, {"frequency_cm-1": 517, "symmetry": "B2u (∥ b)", "relative_intensity": 0, "raman_active": false, "kinetic_energy": "O 97%", "motion": "stretches Mn–O"}, {"frequency_cm-1": 520, "symmetry": "B1g", "relative_intensity": null, "raman_active": true, "kinetic_energy": "O 97%", "motion": "stretches Mn–O"}, {"frequency_cm-1": 527, "symmetry": "B3g", "relative_intensity": null, "raman_active": true, "kinetic_energy": "O 91%", "motion": "stretches Mn–O"}, {"frequency_cm-1": 564, "symmetry": "Ag", "relative_intensity": null, "raman_active": true, "kinetic_energy": "O 96%", "motion": "stretches Mn–O"}, {"frequency_cm-1": 655, "symmetry": "B2u (∥ b)", "relative_intensity": 64, "raman_active": false, "kinetic_energy": "O 87%", "motion": "stretches Mn–O"}, {"frequency_cm-1": 660, "symmetry": "Ag", "relative_intensity": null, "raman_active": true, "kinetic_energy": "O 82%, Mn 18%", "motion": "stretches Mn–O"}, {"frequency_cm-1": 678, "symmetry": "B1u (∥ c)", "relative_intensity": 56, "raman_active": false, "kinetic_energy": "O 82%, Mn 18%", "motion": "stretches Mn–O"}, {"frequency_cm-1": 745, "symmetry": "B2u (∥ b)", "relative_intensity": 35, "raman_active": false, "kinetic_energy": "O 89%", "motion": "stretches Mn–O"}, {"frequency_cm-1": 751, "symmetry": "B1u (∥ c)", "relative_intensity": 0, "raman_active": false, "kinetic_energy": "O 100%", "motion": "stretches Mn–O"}, {"frequency_cm-1": 760, "symmetry": "B3g", "relative_intensity": null, "raman_active": true, "kinetic_energy": "O 88%", "motion": "stretches Mn–O"}]}, "ground_state": {"method": "r²SCAN+U", "program": "dft", "energy_above_hull_meV_per_atom": 28, "magnetic_order": "antiferromagnetic"}, "notes_on_the_results": {"notes": ["The Born charges, as means over directions and each element's atoms, are 2.45 for Ca, 3.06 for Mn and −2.27 for O. A line's dipole needn't follow from the mean Born charges, since their principal values run from 2.19 to 3.79 for Mn and from −3.93 to −1.47 for O."]}, "run_times": {"this_property": ["r²SCAN+U finite-difference Γ-point phonons with their ground state (26 atoms, 75 k-points, spin-polarised): 43 min on 16 vCPUs (AMD EPYC).", "r²SCAN+U single point with Berry-phase polarisation, 23 runs (26 atoms, 108 k-points, spin-polarised): 2.4 to 5.2 min each on 16 vCPUs (AMD EPYC), summing to 83 min.", "HSE06 single point (26 atoms, 16 k-points, spin-polarised): 4.3 min on 16 vCPUs (AMD EPYC).", "HSE06 DFPT permittivity and Born charges with their ground state (26 atoms, 16 k-points, spin-polarised): 20 min on 32 vCPUs (AMD EPYC).", "Together these used 46 vCPU-hours."]}}